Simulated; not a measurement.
{"formula": "Sc2CoZn", "space_group": "P4/mmm", "property": "relaxed structure and formation energy", "method": {"name": "r²SCAN", "program": "dft", "known_error": "On magnetic metals in our tests, it missed measured formation enthalpies by 0.08 eV per atom and volumes by 2% on average. Its competing phases and elements may have used one too. Put on one zero, their energies agreed within 0.13 meV per atom in nine of ten, but about one magnetic run in fifty ended in another state."}, "notes": ["A learned potential took the relaxation's first steps, and DFT finished it. No distortion of lower symmetry was looked for, except any that an order of spins or orbitals brings, so the crystal may be unstable against one.", "The hull is built from a list of measured and predicted phases of these elements, in the same method. Most of those were relaxed by a learned potential and then loosely by DFT, which in a few left the potential's cell as it was.", "In our tests the cohesive energies of 22 transition metals missed by 0.4 eV per atom on average, and a compound carries its elements' errors in proportion.", "The states at the Fermi level are averaged over about 0.1 eV.", "The formation energy is relative to hcp Sc (ferromagnetic in r²SCAN, unlike the real metal; the moments lower that metal by about 40 meV per Sc atom), ferromagnetic fcc Co (lower in r²SCAN than its usual form) and hcp Zn.", "r²SCAN puts the magnetic metals Cr, Fe and Co too low in energy beside many of their compounds, so one that has been made can seem unstable, most of all where that element is among its competing phases. In our tests, the formation energies of CoSb, Co₂P, Zr₂Co, HfCo₂, FeGe, FeSi and Cr₃Si lay about 0.1 to 0.2 eV per atom above measured ones, but those of Pt's alloys with Cr or Fe (CrPt₃, FePt, FePt₃ and Fe₃Pt) lay about as far below.", "r²SCAN can give a metal moments that are too large, or that the real one lacks, and can choose the wrong order."], "values": {"formation_energy_eV_per_atom": -0.376, "energy_above_hull_meV_per_atom": 0, "cohesive_energy_eV_per_atom": 3.94, "band_gap_eV": 0.0, "states_at_fermi_level_per_eV_per_atom": 0.51, "unenhanced_sommerfeld_coefficient_mJ_per_K2_per_mol_of_atoms": 1.21, "density_g_per_cm3": 5.19, "volume_Å3_per_atom": 17.13, "magnetic_order": "antiferromagnetic", "kind_of_order_is_decided_in_this_method": true, "net_moment_μB_per_formula_unit": 0.0, "dimensions_of_bonding": 3, "is_polar": false, "nearest_neighbours_Å": {"Sc–Co": 2.73, "Sc–Zn": 2.9}, "neighbours": {"Sc": "4 Co at 2.73 Å, 4 Zn at 2.90 Å and 6 Sc (1 at 3.06, 4 at 3.21 and 1 at 3.61 Å)", "Co": "8 Sc at 2.73 Å, 4 Co at 3.21 Å and 2 Zn at 3.33 Å", "Zn": "8 Sc at 2.90 Å, 4 Zn at 3.21 Å and 2 Co at 3.33 Å"}, "lowest_mixture_of_other_formulas": [{"formula": "Sc3CoZn2", "space_group": "P4/mmm", "share_of_atoms": 0.5, "formation_energy_eV_per_atom": -0.385, "structure_is_from": "Alexandria"}, {"formula": "Sc3Co2Zn", "space_group": "P4/mmm", "share_of_atoms": 0.5, "formation_energy_eV_per_atom": -0.353, "structure_is_from": "OQMD"}], "energy_above_that_mixture_meV_per_atom": -7}, "structure": {"cell": {"a": 3.206, "c": 6.665}, "sites": [["Sc", "2g", 0, 0, 0.2292], ["Co", "1c", 0.5, 0.5, 0], ["Zn", "1d", 0.5, 0.5, 0.5]], "relaxed_in": "r²SCAN", "before_relaxation": {"source": "a calculated one, made by putting other elements into a structure from the Materials Project or the Crystallography Open Database and relaxing it with the learned potential PET-OMat", "space_group": "P4/mmm", "cell": {"a": 3.167, "c": 6.787}, "sites": [["Sc", "2g", 0, 0, 0.2254], ["Co", "1c", 0.5, 0.5, 0], ["Zn", "1d", 0.5, 0.5, 0.5]]}}, "notes_on_the_results": {"notes": ["Another structure of this formula, one built by analogy with a form of Sc₂IrZn, in space group Fm-3m, lies 48 meV per atom above the crystal.", "The relaxed crystal is itself among the listed phases, one from Alexandria."]}, "run_times": {"relaxation_and_ground_state": ["r²SCAN single point, 12 runs: from 3 s (4 atoms, 128 k-points, spin-polarised) to 69 s (8 atoms, 400 k-points, spin-polarised, light settings) on 4 vCPUs, summing to 4.1 min.", "r²SCAN single point (16 atoms, 180 k-points, spin-polarised, light settings): 8 s on 16 vCPUs (AMD EPYC).", "r²SCAN relaxation, 3 runs (spin-polarised): from 13 s (4 atoms, 576 k-points, 6 steps) to 27 s (8 atoms, 256 k-points, 5 steps) on 4 vCPUs (Intel Xeon 6975P-C), summing to 53 s.", "r²SCAN relaxation (4 atoms, 3,072 k-points, spin-polarised, 6 steps): 35 s on 16 vCPUs (Intel Xeon).", "r²SCAN relaxation (8 atoms, 1,536 k-points, spin-polarised, 4 steps): 4 s on one H100 GPU.", "r²SCAN single point with band energies (8 atoms, 1,536 k-points, bands at 175 k-points, spin-polarised): 28 s on 16 vCPUs (Intel Xeon).", "Together these used 39 vCPU-minutes and 4 s of an H100."]}}